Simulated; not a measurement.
{"material": "amorphous Y₀.₆Mg₀.₄O₁.₃ on GaN", "family": "amorphous insulators on GaN and silicon carbide", "design": {"channel": "GaN", "host": "Y", "guest": "Mg", "share": 0.4, "nitrogen": 0}, "what": "one periodic stack of amorphous Y₀.₆Mg₀.₄O₁.₃ and GaN(0001), with two interfaces", "formula": "Ga120Mg20Y30H18N120O74", "method": "Quenched from the melt with the learned potential PET-MAD, and partly relaxed in r²SCAN with the channel's inner planes held. The barriers use this stack's line-up, HSE06 edges for the channel, and dielectric-dependent PBE0 edges for the vibrating glass. The channel is two mirrored halves, whose backs are capped with hydrogen and face each other across a gap.", "check_against_measurements": {"summary": "Barriers for holes were compared with 18 photoemission values from three groups, mostly of simple oxides on GaN. A change of insulator within one group's values was 0.63 eV off, against 1.03 eV for predicting no change, but among the metal oxides alone it was hardly better than predicting no change. Barriers for electrons failed the same check (1.6 eV off, no better than no change), and oxynitrides, the interface's own dipole and the other properties are unchecked.", "properties": {"barrier for holes": {"bar": "missed, with an error in a change of 0.63 eV, where 0.5 was allowed and predicting no change gives 1.03", "least_change_taken_as_resolved": "0.65 eV"}}, "failed": {"barrier for electrons": "an error in a change of 1.63 eV, against a bar of 0.50 and 1.60 for predicting no change"}}, "known_limit": "Against 12 measured cases on GaN and SiC, ten of this method's conduction edges were within about 0.8 eV, as often high as low. MgO's was about 3 eV too low, and that of an oxide of Al and Ti 1.5 eV too high. So a change in the barrier for electrons between insulators was no better than predicting none.", "caveats": ["By our own rule, a cell is partly crystallised if its cations' strongest Bragg peak is over half a perfect crystal's. Glassy ones have 0.15 to 0.4 of it, and some lie between.", "The hybrid's gaps of these glasses can miss those of real films by about 2 eV either way. Silica's is 9.9 eV against a measured 8.9 (Afanas'ev and Stesmans, 2000), and MgO's barriers on GaN are 2.3 eV for holes and 0.1 for electrons, against a measured 1.2 and 2.8 (Supardan and colleagues, 2019)."], "quench_ps": 13.8, "partly_crystallised": false, "strongest_bragg_peak_of_the_cations": 0.491, "barriers_ev": {"electrons": 0.587, "holes": 1.838}, "r2scan_gap_at_one_k_point_ev": 2.09, "largest_force_left_ev_angstrom": 0.105, "structure_from_learned_potential": {"lattice_angstrom": [[9.567, 5.524, 0.0], [-9.567, 5.524, 0.0], [0.0, 0.0, 47.139]], "sites_fractional": [["Ga", 0.999, 0.507, 0.5967], ["Ga", 0.1676, 0.8381, 0.5955], ["Ga", 0.0102, 0.0096, 0.597], ["Ga", 0.1591, 0.3343, 0.5927], ["Ga", 0.3314, 0.6659, 0.5972], ["Ga", 0.3393, 0.1808, 0.5943], ["Ga", 0.5014, 0.5057, 0.5936], ["Ga", 0.6662, 0.8375, 0.5951], ["Ga", 0.4952, 0.0031, 0.5965], ["Ga", 0.668, 0.3387, 0.5939], ["Ga", 0.8363, 0.6795, 0.5977], ["Ga", 0.8263, 0.1657, 0.5967], ["N", 0.1675, 0.67, 0.5823], ["N", 0.3329, 0.0075, 0.5819], ["N", 0.1685, 0.1718, 0.5808], ["N", 0.3309, 0.5021, 0.5814], ["N", 0.4974, 0.8359, 0.5826], ["N", 0.5045, 0.3413, 0.58], ["N", 0.6695, 0.6735, 0.5816], ["N", 0.8381, 0.0049, 0.583], ["N", 0.6629, 0.1675, 0.5818], ["N", 0.8353, 0.511, 0.5827], ["N", 0.0014, 0.8395, 0.5824], ["N", 0.9907, 0.336, 0.5817], ["Ga", 0.167, 0.6668, 0.5408], ["Ga", 0.3335, 0.0008, 0.5405], ["Ga", 0.1665, 0.1664, 0.5398], ["Ga", 0.3332, 0.5009, 0.5401], ["Ga", 0.4992, 0.8335, 0.5409], ["Ga", 0.5005, 0.334, 0.5394], ["Ga", 0.668, 0.6678, 0.5403], ["Ga", 0.8347, 0.001, 0.541], ["Ga", 0.6661, 0.1662, 0.5404], ["Ga", 0.8343, 0.5023, 0.5409], ["Ga", 0.9999, 0.8339, 0.5408], ["Ga", 0.9976, 0.3336, 0.5404], ["N", 0.0, 0.5, 0.5265], ["N", 0.1667, 0.8333, 0.5265], ["N", 0.0, 0.0, 0.5265], ["N", 0.1667, 0.3333, 0.5265], ["N", 0.3333, 0.6667, 0.5265], ["N", 0.3333, 0.1667, 0.5265], ["N", 0.5, 0.5, 0.5265], ["N", 0.6667, 0.8333, 0.5265], ["N", 0.5, 0.0, 0.5265], ["N", 0.6667, 0.3333, 0.5265], ["N", 0.8333, 0.6667, 0.5265], ["N", 0.8333, 0.1667, 0.5265], ["Ga", 0.0, 0.5, 0.485], ["Ga", 0.1667, 0.8333, 0.485], ["Ga", 0.0, 0.0, 0.485], ["Ga", 0.1667, 0.3333, 0.485], ["Ga", 0.3333, 0.6667, 0.485], ["Ga", 0.3333, 0.1667, 0.485], ["Ga", 0.5, 0.5, 0.485], ["Ga", 0.6667, 0.8333, 0.485], ["Ga", 0.5, 0.0, 0.485], ["Ga", 0.6667, 0.3333, 0.485], ["Ga", 0.8333, 0.6667, 0.485], ["Ga", 0.8333, 0.1667, 0.485], ["N", 0.1667, 0.6667, 0.4714], ["N", 0.3333, 1.0, 0.4714], ["N", 0.1667, 0.1667, 0.4714], ["N", 0.3333, 0.5, 0.4714], ["N", 0.5, 0.8333, 0.4714], ["N", 0.5, 0.3333, 0.4714], ["N", 0.6667, 0.6667, 0.4714], ["N", 0.8333, 1.0, 0.4714], ["N", 0.6667, 0.1667, 0.4714], ["N", 0.8333, 0.5, 0.4714], ["N", 0.0, 0.8333, 0.4714], ["N", 1.0, 0.3333, 0.4714], ["Ga", 0.1667, 0.6667, 0.4299], ["Ga", 0.3333, 1.0, 0.4299], ["Ga", 0.1667, 0.1667, 0.4299], ["Ga", 0.3333, 0.5, 0.4299], ["Ga", 0.5, 0.8333, 0.4299], ["Ga", 0.5, 0.3333, 0.4299], ["Ga", 0.6667, 0.6667, 0.4299], ["Ga", 0.8333, 1.0, 0.4299], ["Ga", 0.6667, 0.1667, 0.4299], ["Ga", 0.8333, 0.5, 0.4299], ["Ga", 0.0, 0.8333, 0.4299], ["Ga", 1.0, 0.3333, 0.4299], ["N", 0.0, 0.5, 0.4163], ["N", 0.1667, 0.8333, 0.4163], ["N", 0.0, 0.0, 0.4163], ["N", 0.1667, 0.3333, 0.4163], ["N", 0.3333, 0.6667, 0.4163], ["N", 0.3333, 0.1667, 0.4163], ["N", 0.5, 0.5, 0.4163], ["N", 0.6667, 0.8333, 0.4163], ["N", 0.5, 0.0, 0.4163], ["N", 0.6667, 0.3333, 0.4163], ["N", 0.8333, 0.6667, 0.4163], ["N", 0.8333, 0.1667, 0.4163], ["Ga", 0.0, 0.5, 0.3748], ["Ga", 0.1667, 0.8333, 0.3748], ["Ga", 0.0, 0.0, 0.3748], ["Ga", 0.1667, 0.3333, 0.3748], ["Ga", 0.3333, 0.6667, 0.3748], ["Ga", 0.3333, 0.1667, 0.3748], ["Ga", 0.5, 0.5, 0.3748], ["Ga", 0.6667, 0.8333, 0.3748], ["Ga", 0.5, 0.0, 0.3748], ["Ga", 0.6667, 0.3333, 0.3748], ["Ga", 0.8333, 0.6667, 0.3748], ["Ga", 0.8333, 0.1667, 0.3748], ["N", 0.1667, 0.6667, 0.3612], ["N", 0.3333, 1.0, 0.3612], ["N", 0.1667, 0.1667, 0.3612], ["N", 0.3333, 0.5, 0.3612], ["N", 0.5, 0.8333, 0.3612], ["N", 0.5, 0.3333, 0.3612], ["N", 0.6667, 0.6667, 0.3612], ["N", 0.8333, 1.0, 0.3612], ["N", 0.6667, 0.1667, 0.3612], ["N", 0.8333, 0.5, 0.3612], ["N", 0.0, 0.8333, 0.3612], ["N", 1.0, 0.3333, 0.3612], ["H", 0.3333, 1.0, 0.3396], ["H", 0.1667, 0.1667, 0.3396], ["H", 0.3333, 0.5, 0.3396], ["H", 0.5, 0.8333, 0.3396], ["H", 0.6667, 0.6667, 0.3396], ["H", 0.6667, 0.1667, 0.3396], ["H", 0.8333, 0.5, 0.3396], ["H", 0.0, 0.8333, 0.3396], ["H", 1.0, 0.3333, 0.3396], ["Ga", 0.0046, 0.4993, 0.9985], ["Ga", 0.1629, 0.827, 0.0017], ["Ga", 0.0048, 0.0004, 0.0002], ["Ga", 0.1668, 0.3307, 0.9985], ["Ga", 0.3352, 0.6648, 0.008], ["Ga", 0.3388, 0.1712, 0.0018], ["Ga", 0.5071, 0.5001, 0.998], ["Ga", 0.6747, 0.8336, 0.998], ["Ga", 0.508, 0.9983, 0.0012], ["Ga", 0.6758, 0.3319, 0.9987], ["Ga", 0.8382, 0.6641, 0.9991], ["Ga", 0.8387, 0.1671, 0.9989], ["N", 0.1688, 0.6643, 0.0151], ["N", 0.3366, 0.9978, 0.0129], ["N", 0.1705, 0.1677, 0.0143], ["N", 0.3374, 0.4974, 0.0127], ["N", 0.5059, 0.8301, 0.0139], ["N", 0.5094, 0.3369, 0.0132], ["N", 0.6706, 0.6665, 0.0125], ["N", 0.8352, 0.9995, 0.0133], ["N", 0.6715, 0.1648, 0.0137], ["N", 0.8393, 0.5001, 0.0136], ["N", 0.0001, 0.8317, 0.0143], ["N", 0.0034, 0.333, 0.0134], ["Ga", 0.1646, 0.6657, 0.0563], ["Ga", 0.3337, 0.9999, 0.0549], ["Ga", 0.1666, 0.1665, 0.0551], ["Ga", 0.3337, 0.4968, 0.0554], ["Ga", 0.503, 0.8348, 0.0559], ["Ga", 0.5024, 0.3345, 0.0547], ["Ga", 0.6675, 0.6668, 0.0542], ["Ga", 0.8336, 0.0003, 0.0546], ["Ga", 0.6684, 0.1677, 0.0549], ["Ga", 0.834, 0.5002, 0.0546], ["Ga", 0.999, 0.833, 0.0552], ["Ga", 0.0002, 0.3333, 0.0545], ["N", 0.0, 0.5, 0.0687], ["N", 0.1667, 0.8333, 0.0687], ["N", 0.0, 0.0, 0.0687], ["N", 0.1667, 0.3333, 0.0687], ["N", 0.3333, 0.6667, 0.0687], ["N", 0.3333, 0.1667, 0.0687], ["N", 0.5, 0.5, 0.0687], ["N", 0.6667, 0.8333, 0.0687], ["N", 0.5, 0.0, 0.0687], ["N", 0.6667, 0.3333, 0.0687], ["N", 0.8333, 0.6667, 0.0687], ["N", 0.8333, 0.1667, 0.0687], ["Ga", 0.0, 0.5, 0.1102], ["Ga", 0.1667, 0.8333, 0.1102], ["Ga", 0.0, 0.0, 0.1102], ["Ga", 0.1667, 0.3333, 0.1102], ["Ga", 0.3333, 0.6667, 0.1102], ["Ga", 0.3333, 0.1667, 0.1102], ["Ga", 0.5, 0.5, 0.1102], ["Ga", 0.6667, 0.8333, 0.1102], ["Ga", 0.5, 0.0, 0.1102], ["Ga", 0.6667, 0.3333, 0.1102], ["Ga", 0.8333, 0.6667, 0.1102], ["Ga", 0.8333, 0.1667, 0.1102], ["N", 0.1667, 0.6667, 0.1238], ["N", 0.3333, 1.0, 0.1238], ["N", 0.1667, 0.1667, 0.1238], ["N", 0.3333, 0.5, 0.1238], ["N", 0.5, 0.8333, 0.1238], ["N", 0.5, 0.3333, 0.1238], ["N", 0.6667, 0.6667, 0.1238], ["N", 0.8333, 1.0, 0.1238], ["N", 0.6667, 0.1667, 0.1238], ["N", 0.8333, 0.5, 0.1238], ["N", 0.0, 0.8333, 0.1238], ["N", 1.0, 0.3333, 0.1238], ["Ga", 0.1667, 0.6667, 0.1653], ["Ga", 0.3333, 1.0, 0.1653], ["Ga", 0.1667, 0.1667, 0.1653], ["Ga", 0.3333, 0.5, 0.1653], ["Ga", 0.5, 0.8333, 0.1653], ["Ga", 0.5, 0.3333, 0.1653], ["Ga", 0.6667, 0.6667, 0.1653], ["Ga", 0.8333, 1.0, 0.1653], ["Ga", 0.6667, 0.1667, 0.1653], ["Ga", 0.8333, 0.5, 0.1653], ["Ga", 0.0, 0.8333, 0.1653], ["Ga", 1.0, 0.3333, 0.1653], ["N", 0.0, 0.5, 0.1789], ["N", 0.1667, 0.8333, 0.1789], ["N", 0.0, 0.0, 0.1789], ["N", 0.1667, 0.3333, 0.1789], ["N", 0.3333, 0.6667, 0.1789], ["N", 0.3333, 0.1667, 0.1789], ["N", 0.5, 0.5, 0.1789], ["N", 0.6667, 0.8333, 0.1789], ["N", 0.5, 0.0, 0.1789], ["N", 0.6667, 0.3333, 0.1789], ["N", 0.8333, 0.6667, 0.1789], ["N", 0.8333, 0.1667, 0.1789], ["Ga", 0.0, 0.5, 0.2204], ["Ga", 0.1667, 0.8333, 0.2204], ["Ga", 0.0, 0.0, 0.2204], ["Ga", 0.1667, 0.3333, 0.2204], ["Ga", 0.3333, 0.6667, 0.2204], ["Ga", 0.3333, 0.1667, 0.2204], ["Ga", 0.5, 0.5, 0.2204], ["Ga", 0.6667, 0.8333, 0.2204], ["Ga", 0.5, 0.0, 0.2204], ["Ga", 0.6667, 0.3333, 0.2204], ["Ga", 0.8333, 0.6667, 0.2204], ["Ga", 0.8333, 0.1667, 0.2204], ["N", 0.1667, 0.6667, 0.234], ["N", 0.3333, 1.0, 0.234], ["N", 0.1667, 0.1667, 0.234], ["N", 0.3333, 0.5, 0.234], ["N", 0.5, 0.8333, 0.234], ["N", 0.5, 0.3333, 0.234], ["N", 0.6667, 0.6667, 0.234], ["N", 0.8333, 1.0, 0.234], ["N", 0.6667, 0.1667, 0.234], ["N", 0.8333, 0.5, 0.234], ["N", 0.0, 0.8333, 0.234], ["N", 1.0, 0.3333, 0.234], ["H", 0.3333, 1.0, 0.2556], ["H", 0.1667, 0.1667, 0.2556], ["H", 0.3333, 0.5, 0.2556], ["H", 0.5, 0.8333, 0.2556], ["H", 0.6667, 0.6667, 0.2556], ["H", 0.6667, 0.1667, 0.2556], ["H", 0.8333, 0.5, 0.2556], ["H", 0.0, 0.8333, 0.2556], ["H", 1.0, 0.3333, 0.2556], ["O", 0.0345, 0.0148, 0.6371], ["Y", 0.4605, 0.2977, 0.7091], ["O", 0.0495, 0.6668, 0.7939], ["Mg", 0.1562, 0.5478, 0.7125], ["O", 0.4594, 0.1783, 0.7973], ["O", 0.3057, 0.6302, 0.8503], ["Y", 0.6307, 0.178, 0.6615], ["Mg", 0.8917, 0.3529, 0.9395], ["O", 0.6724, 0.3458, 0.6328], ["Y", 0.3125, 0.3928, 0.6566], ["Y", 0.7926, 0.3657, 0.7277], ["O", 0.8405, 0.6587, 0.9599], ["Mg", 0.0112, 0.1515, 0.8835], ["Mg", 0.7022, 0.0161, 0.7115], ["O", 0.5086, 0.9762, 0.9622], ["Y", 0.0881, 0.1799, 0.7135], ["O", 0.5048, 0.4552, 0.8444], ["Mg", 0.053, 0.6622, 0.9354], ["Y", 0.9596, 0.8051, 0.82], ["Y", 0.8817, 0.4617, 0.8133], ["O", 0.789, 0.2089, 0.6974], ["O", 0.4335, 0.9308, 0.8196], ["O", 0.3474, 0.6407, 0.7324], ["Mg", 0.9702, 0.2704, 0.7725], ["O", 0.3745, 0.1364, 0.8567], ["Mg", 0.4832, 0.325, 0.7735], ["O", 0.1412, 0.0176, 0.8035], ["O", 0.364, 0.4962, 0.9038], ["O", 0.6644, 0.8464, 0.6344], ["Y", 0.3599, 0.8228, 0.8773], ["O", 0.3299, 0.6652, 0.6369], ["Y", 0.8206, 0.2831, 0.8731], ["O", 0.3553, 0.1777, 0.963], ["Mg", 0.3109, 0.0227, 0.8225], ["O", 0.3188, 0.2602, 0.7487], ["O", 0.0888, 0.3419, 0.7405], ["O", 0.9967, 0.481, 0.8528], ["O", 0.5048, 0.5103, 0.6323], ["O", 0.6942, 0.272, 0.8334], ["O", 0.8107, 0.3019, 0.7755], ["O", 0.8664, 0.9936, 0.7053], ["O", 0.9882, 0.5506, 0.7293], ["O", 0.5129, 0.3406, 0.9062], ["O", 0.0281, 0.511, 0.9607], ["O", 0.3462, 0.9826, 0.9032], ["Y", 0.2521, 0.7249, 0.8132], ["Y", 0.8476, 0.914, 0.7536], ["Mg", 0.224, 0.0586, 0.7643], ["O", 0.1485, 0.3426, 0.797], ["Y", 0.3244, 0.3112, 0.9333], ["O", 0.1629, 0.8244, 0.848], ["Y", 0.5178, 0.6735, 0.9298], ["O", 0.2654, 0.9029, 0.7546], ["Mg", 0.6658, 0.5931, 0.758], ["O", 0.8752, 0.4829, 0.9079], ["O", 0.3501, 0.2137, 0.633], ["O", 0.1593, 0.3045, 0.8552], ["O", 0.6746, 0.6579, 0.9056], ["O", 0.5449, 0.8609, 0.6913], ["O", 0.5068, 0.5025, 0.9584], ["O", 0.5491, 0.8425, 0.8972], ["Mg", 0.4914, 0.7682, 0.7621], ["Y", 0.7504, 0.8971, 0.8668], ["O", 0.6539, 0.1609, 0.9019], ["O", 0.6671, 0.3688, 0.6899], ["Y", 0.3236, 0.4678, 0.8273], ["O", 0.4977, 0.5037, 0.6913], ["O", 0.6731, 0.8341, 0.9583], ["O", 0.8287, 0.7053, 0.6383], ["O", 0.2093, 0.7331, 0.6927], ["Mg", 0.5227, 0.2882, 0.835], ["Y", 0.2493, 0.0338, 0.6571], ["Y", 0.6683, 0.511, 0.6562], ["O", 0.8544, 0.1176, 0.8533], ["Y", 0.6792, 0.0237, 0.9315], ["O", 0.1478, 0.1396, 0.9096], ["O", 0.8512, 0.172, 0.9594], ["O", 0.157, 0.8111, 0.9632], ["Y", 0.0305, 0.1375, 0.8218], ["O", 0.9843, 0.292, 0.9064], ["O", 0.8511, 0.9976, 0.9088], ["Mg", 0.5091, 0.6756, 0.7073], ["O", 0.1709, 0.3202, 0.9602], ["O", 0.6276, 0.4063, 0.7455], ["Y", 0.6125, 0.1023, 0.7941], ["O", 0.059, 0.9798, 0.7399], ["O", 0.0013, 0.0012, 0.9619], ["Y", 0.6998, 0.4763, 0.9327], ["O", 0.9899, 0.974, 0.8561], ["Mg", 0.4968, 0.8343, 0.6497], ["Y", 0.8819, 0.8372, 0.9327], ["Y", 0.046, 0.7455, 0.7505], ["O", 0.6315, 0.7349, 0.7422], ["O", 0.8554, 0.7335, 0.7719], ["O", 0.4284, 0.0861, 0.6926], ["Y", 0.8439, 0.8984, 0.6576], ["O", 0.1708, 0.8416, 0.6343], ["O", 0.7453, 0.7967, 0.8275], ["O", 0.8136, 0.5891, 0.8322], ["Mg", 0.5221, 0.4917, 0.8839], ["O", 0.7106, 0.3322, 0.9608], ["O", 0.5131, 0.5011, 0.7879], ["Y", 0.9781, 0.3331, 0.6565], ["O", 0.0072, 0.5174, 0.6364], ["O", 0.4823, 0.9974, 0.6362], ["O", 0.358, 0.6335, 0.7908], ["Y", 0.1639, 0.9859, 0.8815], ["O", 0.1861, 0.6681, 0.902], ["O", 0.8872, 0.0774, 0.7842], ["O", 0.5851, 0.974, 0.7516], ["O", 0.1314, 0.3209, 0.631], ["O", 0.2532, 0.2055, 0.6866], ["O", 0.018, 0.7909, 0.9055], ["Mg", 0.4899, 0.1688, 0.8909], ["Y", 0.3783, 0.892, 0.7159], ["Mg", 0.0105, 0.1605, 0.9406], ["O", 0.8033, 0.1583, 0.6363], ["Mg", 0.6485, 0.5999, 0.8205], ["O", 0.1472, 0.3958, 0.6871], ["Y", 0.1664, 0.4721, 0.8859], ["Mg", 0.1724, 0.6856, 0.6518], ["Y", 0.2925, 0.4532, 0.7601], ["Y", 0.3319, 0.9875, 0.9479], ["Mg", 0.0035, 0.6361, 0.8787]]}, "structure_after_r2scan": {"lattice_angstrom": [[9.567, 5.524, 0.0], [-9.567, 5.524, 0.0], [0.0, 0.0, 47.139]], "sites_fractional": [["Ga", 0.9972, 0.5045, 0.5963], ["Ga", 0.1643, 0.8351, 0.5951], ["Ga", 0.0078, 0.0074, 0.5968], ["Ga", 0.1584, 0.3332, 0.5922], ["Ga", 0.3297, 0.6648, 0.5966], ["Ga", 0.3367, 0.1779, 0.594], ["Ga", 0.4992, 0.5038, 0.5937], ["Ga", 0.6647, 0.8362, 0.5949], ["Ga", 0.493, 0.0012, 0.5962], ["Ga", 0.6658, 0.3364, 0.5938], ["Ga", 0.8337, 0.6767, 0.5975], ["Ga", 0.825, 0.164, 0.5962], ["N", 0.1653, 0.668, 0.582], ["N", 0.3304, 0.0049, 0.5819], ["N", 0.1667, 0.17, 0.5806], ["N", 0.3299, 0.501, 0.5813], ["N", 0.4962, 0.8351, 0.5824], ["N", 0.5023, 0.3394, 0.5801], ["N", 0.6672, 0.6715, 0.5816], ["N", 0.8364, 0.0032, 0.5828], ["N", 0.661, 0.1656, 0.5817], ["N", 0.8332, 0.5087, 0.5827], ["N", 0.9986, 0.8372, 0.5822], ["N", 0.9896, 0.3344, 0.5815], ["Ga", 0.1667, 0.6666, 0.5406], ["Ga", 0.3332, 0.0006, 0.5405], ["Ga", 0.1663, 0.1662, 0.5397], ["Ga", 0.3333, 0.5008, 0.54], ["Ga", 0.4992, 0.8335, 0.5407], ["Ga", 0.5003, 0.334, 0.5395], ["Ga", 0.6676, 0.6675, 0.5403], ["Ga", 0.8345, 0.0008, 0.5409], ["Ga", 0.6658, 0.166, 0.5404], ["Ga", 0.834, 0.5022, 0.5408], ["Ga", 0.9993, 0.8336, 0.5407], ["Ga", 0.9975, 0.3335, 0.5402], ["N", 0.0, 0.5, 0.5265], ["N", 0.1667, 0.8333, 0.5265], ["N", 0.0, 0.0, 0.5265], ["N", 0.1667, 0.3333, 0.5265], ["N", 0.3333, 0.6667, 0.5265], ["N", 0.3333, 0.1667, 0.5265], ["N", 0.5, 0.5, 0.5265], ["N", 0.6667, 0.8333, 0.5265], ["N", 0.5, 0.0, 0.5265], ["N", 0.6667, 0.3333, 0.5265], ["N", 0.8333, 0.6667, 0.5265], ["N", 0.8333, 0.1667, 0.5265], ["Ga", 0.0, 0.5, 0.485], ["Ga", 0.1667, 0.8333, 0.485], ["Ga", 0.0, 0.0, 0.485], ["Ga", 0.1667, 0.3333, 0.485], ["Ga", 0.3333, 0.6667, 0.485], ["Ga", 0.3333, 0.1667, 0.485], ["Ga", 0.5, 0.5, 0.485], ["Ga", 0.6667, 0.8333, 0.485], ["Ga", 0.5, 0.0, 0.485], ["Ga", 0.6667, 0.3333, 0.485], ["Ga", 0.8333, 0.6667, 0.485], ["Ga", 0.8333, 0.1667, 0.485], ["N", 0.1667, 0.6667, 0.4714], ["N", 0.3333, 1.0, 0.4714], ["N", 0.1667, 0.1667, 0.4714], ["N", 0.3333, 0.5, 0.4714], ["N", 0.5, 0.8333, 0.4714], ["N", 0.5, 0.3333, 0.4714], ["N", 0.6667, 0.6667, 0.4714], ["N", 0.8333, 1.0, 0.4714], ["N", 0.6667, 0.1667, 0.4714], ["N", 0.8333, 0.5, 0.4714], ["N", 0.0, 0.8333, 0.4714], ["N", 1.0, 0.3333, 0.4714], ["Ga", 0.1667, 0.6667, 0.4299], ["Ga", 0.3333, 1.0, 0.4299], ["Ga", 0.1667, 0.1667, 0.4299], ["Ga", 0.3333, 0.5, 0.4299], ["Ga", 0.5, 0.8333, 0.4299], ["Ga", 0.5, 0.3333, 0.4299], ["Ga", 0.6667, 0.6667, 0.4299], ["Ga", 0.8333, 1.0, 0.4299], ["Ga", 0.6667, 0.1667, 0.4299], ["Ga", 0.8333, 0.5, 0.4299], ["Ga", 0.0, 0.8333, 0.4299], ["Ga", 1.0, 0.3333, 0.4299], ["N", 0.0, 0.5, 0.4163], ["N", 0.1667, 0.8333, 0.4163], ["N", 0.0, 0.0, 0.4163], ["N", 0.1667, 0.3333, 0.4163], ["N", 0.3333, 0.6667, 0.4163], ["N", 0.3333, 0.1667, 0.4163], ["N", 0.5, 0.5, 0.4163], ["N", 0.6667, 0.8333, 0.4163], ["N", 0.5, 0.0, 0.4163], ["N", 0.6667, 0.3333, 0.4163], ["N", 0.8333, 0.6667, 0.4163], ["N", 0.8333, 0.1667, 0.4163], ["Ga", 0.0, 0.5, 0.3748], ["Ga", 0.1667, 0.8333, 0.3748], ["Ga", 0.0, 0.0, 0.3748], ["Ga", 0.1667, 0.3333, 0.3748], ["Ga", 0.3333, 0.6667, 0.3748], ["Ga", 0.3333, 0.1667, 0.3748], ["Ga", 0.5, 0.5, 0.3748], ["Ga", 0.6667, 0.8333, 0.3748], ["Ga", 0.5, 0.0, 0.3748], ["Ga", 0.6667, 0.3333, 0.3748], ["Ga", 0.8333, 0.6667, 0.3748], ["Ga", 0.8333, 0.1667, 0.3748], ["N", 0.1667, 0.6667, 0.3612], ["N", 0.3333, 1.0, 0.3612], ["N", 0.1667, 0.1667, 0.3612], ["N", 0.3333, 0.5, 0.3612], ["N", 0.5, 0.8333, 0.3612], ["N", 0.5, 0.3333, 0.3612], ["N", 0.6667, 0.6667, 0.3612], ["N", 0.8333, 1.0, 0.3612], ["N", 0.6667, 0.1667, 0.3612], ["N", 0.8333, 0.5, 0.3612], ["N", 0.0, 0.8333, 0.3612], ["N", 1.0, 0.3333, 0.3612], ["H", 0.3333, 1.0, 0.3396], ["H", 0.1667, 0.1667, 0.3396], ["H", 0.3333, 0.5, 0.3396], ["H", 0.5, 0.8333, 0.3396], ["H", 0.6667, 0.6667, 0.3396], ["H", 0.6667, 0.1667, 0.3396], ["H", 0.8333, 0.5, 0.3396], ["H", 0.0, 0.8333, 0.3396], ["H", 1.0, 0.3333, 0.3396], ["Ga", 0.0033, 0.4968, 0.9986], ["Ga", 0.1613, 0.8248, 0.0018], ["Ga", 0.0032, 0.9983, 0.0003], ["Ga", 0.1651, 0.3284, 0.9983], ["Ga", 0.3338, 0.6634, 0.0078], ["Ga", 0.3375, 0.169, 0.0014], ["Ga", 0.5056, 0.4982, 0.9977], ["Ga", 0.6728, 0.8311, 0.9979], ["Ga", 0.5059, 0.9958, 0.0008], ["Ga", 0.6742, 0.3299, 0.9986], ["Ga", 0.8363, 0.6615, 0.999], ["Ga", 0.8367, 0.1646, 0.9989], ["N", 0.1672, 0.6622, 0.015], ["N", 0.3352, 0.9959, 0.0128], ["N", 0.1695, 0.1658, 0.0141], ["N", 0.336, 0.4957, 0.0125], ["N", 0.505, 0.8286, 0.0138], ["N", 0.5079, 0.335, 0.013], ["N", 0.6692, 0.6644, 0.0124], ["N", 0.8337, 0.9974, 0.0132], ["N", 0.6696, 0.1625, 0.0136], ["N", 0.838, 0.4979, 0.0136], ["N", 0.9985, 0.8296, 0.0142], ["N", 0.0018, 0.3304, 0.0133], ["Ga", 0.1644, 0.6655, 0.0563], ["Ga", 0.3336, 0.9998, 0.0548], ["Ga", 0.1665, 0.1664, 0.055], ["Ga", 0.3336, 0.4965, 0.0552], ["Ga", 0.503, 0.8347, 0.0558], ["Ga", 0.5022, 0.3343, 0.0545], ["Ga", 0.6673, 0.6666, 0.0541], ["Ga", 0.8333, 0.0001, 0.0545], ["Ga", 0.6681, 0.1673, 0.0548], ["Ga", 0.8338, 0.4999, 0.0545], ["Ga", 0.9986, 0.8328, 0.0551], ["Ga", 1.0, 0.3329, 0.0544], ["N", 0.0, 0.5, 0.0687], ["N", 0.1667, 0.8333, 0.0687], ["N", 0.0, 0.0, 0.0687], ["N", 0.1667, 0.3333, 0.0687], ["N", 0.3333, 0.6667, 0.0687], ["N", 0.3333, 0.1667, 0.0687], ["N", 0.5, 0.5, 0.0687], ["N", 0.6667, 0.8333, 0.0687], ["N", 0.5, 0.0, 0.0687], ["N", 0.6667, 0.3333, 0.0687], ["N", 0.8333, 0.6667, 0.0687], ["N", 0.8333, 0.1667, 0.0687], ["Ga", 0.0, 0.5, 0.1102], ["Ga", 0.1667, 0.8333, 0.1102], ["Ga", 0.0, 0.0, 0.1102], ["Ga", 0.1667, 0.3333, 0.1102], ["Ga", 0.3333, 0.6667, 0.1102], ["Ga", 0.3333, 0.1667, 0.1102], ["Ga", 0.5, 0.5, 0.1102], ["Ga", 0.6667, 0.8333, 0.1102], ["Ga", 0.5, 0.0, 0.1102], ["Ga", 0.6667, 0.3333, 0.1102], ["Ga", 0.8333, 0.6667, 0.1102], ["Ga", 0.8333, 0.1667, 0.1102], ["N", 0.1667, 0.6667, 0.1238], ["N", 0.3333, 1.0, 0.1238], ["N", 0.1667, 0.1667, 0.1238], ["N", 0.3333, 0.5, 0.1238], ["N", 0.5, 0.8333, 0.1238], ["N", 0.5, 0.3333, 0.1238], ["N", 0.6667, 0.6667, 0.1238], ["N", 0.8333, 1.0, 0.1238], ["N", 0.6667, 0.1667, 0.1238], ["N", 0.8333, 0.5, 0.1238], ["N", 0.0, 0.8333, 0.1238], ["N", 1.0, 0.3333, 0.1238], ["Ga", 0.1667, 0.6667, 0.1653], ["Ga", 0.3333, 1.0, 0.1653], ["Ga", 0.1667, 0.1667, 0.1653], ["Ga", 0.3333, 0.5, 0.1653], ["Ga", 0.5, 0.8333, 0.1653], ["Ga", 0.5, 0.3333, 0.1653], ["Ga", 0.6667, 0.6667, 0.1653], ["Ga", 0.8333, 1.0, 0.1653], ["Ga", 0.6667, 0.1667, 0.1653], ["Ga", 0.8333, 0.5, 0.1653], ["Ga", 0.0, 0.8333, 0.1653], ["Ga", 1.0, 0.3333, 0.1653], ["N", 0.0, 0.5, 0.1789], ["N", 0.1667, 0.8333, 0.1789], ["N", 0.0, 0.0, 0.1789], ["N", 0.1667, 0.3333, 0.1789], ["N", 0.3333, 0.6667, 0.1789], ["N", 0.3333, 0.1667, 0.1789], ["N", 0.5, 0.5, 0.1789], ["N", 0.6667, 0.8333, 0.1789], ["N", 0.5, 0.0, 0.1789], ["N", 0.6667, 0.3333, 0.1789], ["N", 0.8333, 0.6667, 0.1789], ["N", 0.8333, 0.1667, 0.1789], ["Ga", 0.0, 0.5, 0.2204], ["Ga", 0.1667, 0.8333, 0.2204], ["Ga", 0.0, 0.0, 0.2204], ["Ga", 0.1667, 0.3333, 0.2204], ["Ga", 0.3333, 0.6667, 0.2204], ["Ga", 0.3333, 0.1667, 0.2204], ["Ga", 0.5, 0.5, 0.2204], ["Ga", 0.6667, 0.8333, 0.2204], ["Ga", 0.5, 0.0, 0.2204], ["Ga", 0.6667, 0.3333, 0.2204], ["Ga", 0.8333, 0.6667, 0.2204], ["Ga", 0.8333, 0.1667, 0.2204], ["N", 0.1667, 0.6667, 0.234], ["N", 0.3333, 1.0, 0.234], ["N", 0.1667, 0.1667, 0.234], ["N", 0.3333, 0.5, 0.234], ["N", 0.5, 0.8333, 0.234], ["N", 0.5, 0.3333, 0.234], ["N", 0.6667, 0.6667, 0.234], ["N", 0.8333, 1.0, 0.234], ["N", 0.6667, 0.1667, 0.234], ["N", 0.8333, 0.5, 0.234], ["N", 0.0, 0.8333, 0.234], ["N", 1.0, 0.3333, 0.234], ["H", 0.3333, 1.0, 0.2556], ["H", 0.1667, 0.1667, 0.2556], ["H", 0.3333, 0.5, 0.2556], ["H", 0.5, 0.8333, 0.2556], ["H", 0.6667, 0.6667, 0.2556], ["H", 0.6667, 0.1667, 0.2556], ["H", 0.8333, 0.5, 0.2556], ["H", 0.0, 0.8333, 0.2556], ["H", 1.0, 0.3333, 0.2556], ["O", 0.0278, 0.0091, 0.6365], ["Y", 0.4572, 0.2846, 0.7092], ["O", 0.0432, 0.6527, 0.7937], ["Mg", 0.1519, 0.5376, 0.7118], ["O", 0.4529, 0.1651, 0.7973], ["O", 0.2976, 0.6199, 0.85], ["Y", 0.6318, 0.1728, 0.6614], ["Mg", 0.8863, 0.3478, 0.9396], ["O", 0.6664, 0.3396, 0.6327], ["Y", 0.3077, 0.3747, 0.6566], ["Y", 0.7871, 0.3504, 0.7279], ["O", 0.8359, 0.6531, 0.9598], ["Mg", 0.0041, 0.1426, 0.8837], ["Mg", 0.6967, 0.0024, 0.7117], ["O", 0.5025, 0.9696, 0.9618], ["Y", 0.0855, 0.165, 0.7138], ["O", 0.4939, 0.4442, 0.8438], ["Mg", 0.0477, 0.6558, 0.9358], ["Y", 0.9499, 0.7884, 0.82], ["Y", 0.8767, 0.4463, 0.8127], ["O", 0.7823, 0.1946, 0.6976], ["O", 0.4255, 0.9193, 0.8227], ["O", 0.3418, 0.6282, 0.7317], ["Mg", 0.9622, 0.253, 0.7723], ["O", 0.3671, 0.1281, 0.8565], ["Mg", 0.4742, 0.3108, 0.7734], ["O", 0.132, 0.0012, 0.8035], ["O", 0.3588, 0.4897, 0.9036], ["O", 0.6618, 0.8456, 0.634], ["Y", 0.3584, 0.8186, 0.876], ["O", 0.3271, 0.6655, 0.636], ["Y", 0.8149, 0.2731, 0.873], ["O", 0.3517, 0.172, 0.9626], ["Mg", 0.3028, 0.012, 0.8228], ["O", 0.31, 0.2451, 0.7483], ["O", 0.0798, 0.3254, 0.7402], ["O", 0.9881, 0.4724, 0.853], ["O", 0.4995, 0.5018, 0.6325], ["O", 0.6875, 0.2579, 0.8333], ["O", 0.803, 0.2843, 0.7757], ["O", 0.8626, 0.9813, 0.7052], ["O", 0.9814, 0.5376, 0.7284], ["O", 0.508, 0.335, 0.9057], ["O", 0.0255, 0.5049, 0.9607], ["O", 0.3411, 0.9749, 0.9026], ["Y", 0.2457, 0.7148, 0.813], ["Y", 0.8435, 0.8993, 0.7527], ["Mg", 0.2162, 0.0429, 0.7644], ["O", 0.1394, 0.3281, 0.7967], ["Y", 0.3207, 0.306, 0.9332], ["O", 0.1495, 0.8097, 0.8482], ["Y", 0.5128, 0.668, 0.9293], ["O", 0.2602, 0.888, 0.7552], ["Mg", 0.6599, 0.5777, 0.7573], ["O", 0.8716, 0.4784, 0.9083], ["O", 0.3446, 0.2046, 0.6329], ["O", 0.1486, 0.2936, 0.8551], ["O", 0.6695, 0.6541, 0.9045], ["O", 0.5397, 0.849, 0.691], ["O", 0.5033, 0.4978, 0.958], ["O", 0.5447, 0.8362, 0.897], ["Mg", 0.4875, 0.7521, 0.7616], ["Y", 0.7443, 0.8828, 0.8676], ["O", 0.6485, 0.155, 0.9019], ["O", 0.6643, 0.3588, 0.6898], ["Y", 0.3117, 0.4554, 0.8273], ["O", 0.4914, 0.4885, 0.6913], ["O", 0.6686, 0.828, 0.9581], ["O", 0.8219, 0.6982, 0.638], ["O", 0.2048, 0.725, 0.6924], ["Mg", 0.5178, 0.2789, 0.8348], ["Y", 0.2565, 0.0244, 0.6571], ["Y", 0.6638, 0.5031, 0.6565], ["O", 0.8458, 0.1047, 0.8532], ["Y", 0.6741, 0.017, 0.9313], ["O", 0.1437, 0.1329, 0.9094], ["O", 0.8456, 0.1664, 0.9593], ["O", 0.154, 0.8065, 0.9632], ["Y", 0.0213, 0.1226, 0.8221], ["O", 0.9773, 0.2838, 0.9063], ["O", 0.8459, 0.9902, 0.909], ["Mg", 0.5027, 0.6618, 0.7066], ["O", 0.1669, 0.3151, 0.96], ["O", 0.6202, 0.3891, 0.7455], ["Y", 0.606, 0.0897, 0.7955], ["O", 0.0544, 0.963, 0.7391], ["O", 0.997, 0.9969, 0.962], ["Y", 0.6945, 0.4712, 0.9323], ["O", 0.9814, 0.9602, 0.8562], ["Mg", 0.4929, 0.8305, 0.6495], ["Y", 0.8782, 0.8325, 0.9331], ["Y", 0.0405, 0.7315, 0.7504], ["O", 0.6272, 0.7202, 0.7409], ["O", 0.8497, 0.7193, 0.7707], ["O", 0.4289, 0.0744, 0.6929], ["Y", 0.8401, 0.8922, 0.6574], ["O", 0.164, 0.8342, 0.6339], ["O", 0.7367, 0.7831, 0.8279], ["O", 0.7936, 0.5663, 0.8269], ["Mg", 0.5152, 0.485, 0.8833], ["O", 0.7058, 0.3288, 0.9606], ["O", 0.5024, 0.4886, 0.7864], ["Y", 0.9794, 0.3279, 0.6561], ["O", 0.005, 0.5107, 0.6361], ["O", 0.4758, 0.9947, 0.6361], ["O", 0.3491, 0.6217, 0.7904], ["Y", 0.1572, 0.9775, 0.8815], ["O", 0.1837, 0.6624, 0.9016], ["O", 0.8841, 0.0608, 0.7837], ["O", 0.5778, 0.958, 0.7519], ["O", 0.1319, 0.319, 0.6305], ["O", 0.249, 0.1884, 0.6866], ["O", 0.0134, 0.785, 0.906], ["Mg", 0.4842, 0.1621, 0.8907], ["Y", 0.3746, 0.879, 0.7165], ["Mg", 0.0057, 0.1561, 0.9406], ["O", 0.8024, 0.1576, 0.6357], ["Mg", 0.6345, 0.5877, 0.8192], ["O", 0.1463, 0.3848, 0.6869], ["Y", 0.1607, 0.4645, 0.8862], ["Mg", 0.168, 0.6796, 0.6514], ["Y", 0.2833, 0.4392, 0.7599], ["Y", 0.3269, 0.9818, 0.9472], ["Mg", 0.007, 0.6318, 0.8794]]}, "definitions": "The barrier for holes is the channel's valence edge less the insulator's, and that for electrons is the insulator's conduction edge less the channel's. By our own rule, the glass's valence edge passes over one filled level for every 20 anions, which in oxides usually puts it 0.2 to 0.7 eV under the highest, and with nitrogen can put it further. Its conduction edge passes over up to as many empty levels that are spread over fewer than ten atoms.", "run_times": ["r²SCAN and HSE06 on the channel's crystal (4 atoms): 11 s on 16 vCPUs (Intel Xeon).", "melt, quench and vibrations of the glass with PET-MAD, 6 runs (108 atoms): 1,832 to 1,926 s each on 4 vCPUs (AMD EPYC).", "r²SCAN relaxation of the glass in the DFT code, 6 runs (108 atoms): 109 to 269 s each on 16 vCPUs (AMD EPYC, Intel Xeon).", "levels of the glass in the DFT code, once with HSE06 and twice with dielectric-dependent PBE0, 6 runs (108 atoms): 342 to 834 s each on 16 vCPUs (AMD EPYC, Intel Xeon).", "melt and quench of the insulator on the channel with PET-MAD, 10 runs (292 atoms): 548 to 1,705 s each on 16 vCPUs (AMD EPYC, Intel Xeon).", "r²SCAN relaxation of the stack in the DFT code, 10 runs (382 atoms): 461 to 1,445 s each on 16 vCPUs (Intel Xeon)."]}